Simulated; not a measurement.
{"formula": "Ba2NbF8", "space_group": "Cm", "property": "infrared spectrum", "method": {"name": "r²SCAN, from the harmonic vibrations at Γ and the Born charges, with those charges from Berry phases, and with the electronic permittivity in HSE06", "program": "dft", "known_error": "In our tests of r²SCAN on 200 measured infrared and Raman lines of 41 crystals, half of the frequencies were within 1.6% and nine in ten within 7%, soft ones worst, but no intensity was compared with a measurement; none of those tests was on a magnet."}, "notes": ["In our tests HSE06's electronic permittivity was 5% below the measured one in MnO, and 7 to 25% below PBEsol+U's in four oxides.", "By symmetry, the optical modes are 16A′ + 14A″, seen in both Raman and infrared spectra.", "Only a few kinds of bond are examined in naming a mode's motion, so it may also stretch others.", "The magnetic order has less symmetry than the atoms, and the modes are averaged over its domains, so any splitting that it causes is left out.", "The lines are at their harmonic, transverse frequencies. Stability away from Γ wasn't calculated. Intensities are areas, averaged over directions and for a mole of the formula as it's written. A relative one has the largest as 100. Brackets give the direction of the field that is absorbed. Only the main shares of the kinetic energy are given.", "The remaining notes are on the crystal's structure and ground state.", "r²SCAN can choose the wrong magnetic order, or give one to a crystal that really has none."], "caution": "The crystal's structure or ground state is in some doubt; see the notes after the results.", "structure": {"cell": {"a": 6.383, "b": 15.498, "c": 4.175, "beta": 124.74}, "sites": [["Ba", "4b", 0, 0.165, 0], ["Nb", "2a", 0.4882, 0, 0.0514], ["F", "2a", 0.1749, 0, 0.0623], ["F", "2a", 0.6073, 0, 0.6645], ["F", "4b", 0.2689, 0.4139, 0.3122], ["F", "4b", 0.2888, 0.1034, 0.7391], ["F", "4b", 0.5002, 0.2312, 0.4941]], "relaxed_in": "r²SCAN", "starting_structure": "a calculated one from the Alexandria database"}, "values": {"infrared_active_lines": 30, "strongest_line_cm-1": 495, "its_intensity_km_per_mol": 704, "total_intensity_km_per_mol": 3268, "highest_polar_longitudinal_frequency_cm-1": 609, "lines": [{"frequency_cm-1": 48, "symmetry": "A″ (∥ b)", "relative_intensity": 0, "raman_active": true, "kinetic_energy": "F 88%"}, {"frequency_cm-1": 83, "symmetry": "A″ (∥ b)", "relative_intensity": 11, "raman_active": true, "kinetic_energy": "F 54%, Ba 37%"}, {"frequency_cm-1": 94, "symmetry": "A″ (∥ b)", "relative_intensity": 1, "raman_active": true, "kinetic_energy": "Ba 82%, F 16%"}, {"frequency_cm-1": 95, "symmetry": "A″ (∥ b)", "relative_intensity": 0, "raman_active": true, "kinetic_energy": "Ba 86%"}, {"frequency_cm-1": 96, "symmetry": "A′ (⊥ b)", "relative_intensity": 6, "raman_active": true, "kinetic_energy": "F 46%, Ba 36%, Nb 18%"}, {"frequency_cm-1": 112, "symmetry": "A′ (⊥ b)", "relative_intensity": 3, "raman_active": true, "kinetic_energy": "F 42%, Nb 33%, Ba 25%"}, {"frequency_cm-1": 118, "symmetry": "A′ (⊥ b)", "relative_intensity": 2, "raman_active": true, "kinetic_energy": "F 64%, Ba 33%"}, {"frequency_cm-1": 124, "symmetry": "A′ (⊥ b)", "relative_intensity": 40, "raman_active": true, "kinetic_energy": "F 64%, Ba 32%"}, {"frequency_cm-1": 133, "symmetry": "A′ (⊥ b)", "relative_intensity": 2, "raman_active": true, "kinetic_energy": "Ba 47%, F 46%"}, {"frequency_cm-1": 151, "symmetry": "A″ (∥ b)", "relative_intensity": 9, "raman_active": true, "kinetic_energy": "F 78%"}, {"frequency_cm-1": 175, "symmetry": "A″ (∥ b)", "relative_intensity": 2, "raman_active": true, "kinetic_energy": "F 96%"}, {"frequency_cm-1": 186, "symmetry": "A′ (⊥ b)", "relative_intensity": 0, "raman_active": true, "kinetic_energy": "F 92%"}, {"frequency_cm-1": 197, "symmetry": "A″ (∥ b)", "relative_intensity": 23, "raman_active": true, "kinetic_energy": "F 85%"}, {"frequency_cm-1": 199, "symmetry": "A′ (⊥ b)", "relative_intensity": 35, "raman_active": true, "kinetic_energy": "F 90%"}, {"frequency_cm-1": 220, "symmetry": "A′ (⊥ b)", "relative_intensity": 15, "raman_active": true, "kinetic_energy": "F 83%, Nb 17%"}, {"frequency_cm-1": 227, "symmetry": "A″ (∥ b)", "relative_intensity": 3, "raman_active": true, "kinetic_energy": "F 96%"}, {"frequency_cm-1": 228, "symmetry": "A′ (⊥ b)", "relative_intensity": 56, "raman_active": true, "kinetic_energy": "F 87%"}, {"frequency_cm-1": 237, "symmetry": "A″ (∥ b)", "relative_intensity": 15, "raman_active": true, "kinetic_energy": "F 92%"}, {"frequency_cm-1": 252, "symmetry": "A″ (∥ b)", "relative_intensity": 6, "raman_active": true, "kinetic_energy": "F 95%"}, {"frequency_cm-1": 266, "symmetry": "A′ (⊥ b)", "relative_intensity": 0, "raman_active": true, "kinetic_energy": "F 94%"}, {"frequency_cm-1": 283, "symmetry": "A″ (∥ b)", "relative_intensity": 4, "raman_active": true, "kinetic_energy": "F 91%"}, {"frequency_cm-1": 304, "symmetry": "A′ (⊥ b)", "relative_intensity": 17, "raman_active": true, "kinetic_energy": "F 75%, Nb 25%"}, {"frequency_cm-1": 313, "symmetry": "A″ (∥ b)", "relative_intensity": 2, "raman_active": true, "kinetic_energy": "F 93%"}, {"frequency_cm-1": 350, "symmetry": "A′ (⊥ b)", "relative_intensity": 1, "raman_active": true, "kinetic_energy": "F 100%"}, {"frequency_cm-1": 369, "symmetry": "A′ (⊥ b)", "relative_intensity": 7, "raman_active": true, "kinetic_energy": "F 100%", "motion": "stretches Nb–F"}, {"frequency_cm-1": 414, "symmetry": "A″ (∥ b)", "relative_intensity": 0, "raman_active": true, "kinetic_energy": "F 100%", "motion": "stretches Nb–F"}, {"frequency_cm-1": 418, "symmetry": "A′ (⊥ b)", "relative_intensity": 34, "raman_active": true, "kinetic_energy": "F 91%", "motion": "stretches Nb–F"}, {"frequency_cm-1": 495, "symmetry": "A′ (⊥ b)", "relative_intensity": 100, "raman_active": true, "kinetic_energy": "F 69%, Nb 31%", "motion": "stretches Nb–F"}, {"frequency_cm-1": 544, "symmetry": "A″ (∥ b)", "relative_intensity": 69, "raman_active": true, "kinetic_energy": "F 74%, Nb 26%", "motion": "stretches Nb–F"}, {"frequency_cm-1": 582, "symmetry": "A′ (⊥ b)", "relative_intensity": 0, "raman_active": true, "kinetic_energy": "F 100%", "motion": "stretches Nb–F"}]}, "ground_state": {"method": "r²SCAN", "program": "dft", "energy_above_hull_meV_per_atom": 55, "magnetic_order": "antiferromagnetic"}, "notes_on_the_results": {"notes": ["The Born charges, as means over directions and each element's atoms, are 2.74 for Ba, 4.49 for Nb and −1.24 for F. A line's dipole needn't follow from the mean Born charges, since their principal values run from −2.46 to −0.56 for F.", "The remaining notes are on the crystal's structure and ground state.", "Without a U, the gap in r²SCAN of a compound with moments on an open d shell can be several times too narrow."]}, "run_times": {"this_property": ["r²SCAN finite-difference Γ-point phonons with their ground state (22 atoms, 112 k-points, spin-polarised): 70 min on 16 vCPUs (Intel Xeon).", "r²SCAN single point with Berry-phase polarisation, 67 runs (22 atoms, 175 k-points, spin-polarised): 38 s to 3.1 min each on 16 vCPUs, summing to 95 min.", "HSE06 single point (22 atoms, 36 k-points, spin-polarised): 2.9 min on 16 vCPUs (Intel Xeon).", "HSE06 DFPT permittivity and Born charges with their ground state (22 atoms, 36 k-points, further k-points of its own for the field's response, spin-polarised): 17 min on 32 vCPUs (Intel Xeon).", "Together these used 54 vCPU-hours."]}}